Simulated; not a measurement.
{"formula": "Ag3GeS4", "space_group": "I-42m", "property": "electric field gradients and quadrupole couplings", "method": {"name": "r²SCAN", "program": "dft", "known_error": "In our tests on 74 crystals, 83 quadrupole couplings of various elements lay typically 10% from the measured ones, and within 25% four times in five, though small ones can be far off."}, "notes": ["The gradients are for atoms at rest. Vzz is the tensor's principal value of largest size. A coupling is the size of eQVzz/h, for the isotope's tabulated quadrupole moment Q (Stone, IAEA, INDC(NDS)-0833, 2021). A site's number counts its element's sites in the structure's order."], "caution": "Some of these results are doubtful; see the notes after them.", "structure": {"cell": {"a": 5.663, "c": 11.154}, "sites": [["Ag", "2a", 0, 0, 0], ["Ag", "4d", 0, 0.5, 0.25], ["Ge", "2b", 0, 0, 0.5], ["S", "8i", 0.2275, 0.2275, 0.3843]], "relaxed_in": "r²SCAN", "starting_structure": "a calculated one from the Open Quantum Materials Database"}, "values": {"sites": {"Ag1": {"Vzz_1e21_V_per_m2": 5.22, "asymmetry": 0.0}, "Ag2": {"Vzz_1e21_V_per_m2": -2.26, "asymmetry": 0.0}, "Ge": {"Vzz_1e21_V_per_m2": 0.06, "asymmetry": 0.0, "isotope": "73Ge", "quadrupole_coupling_size_MHz": 0.308, "highest_NQR_line_MHz": 0.051}, "S": {"Vzz_1e21_V_per_m2": 11.8, "asymmetry": 0.04, "Vzz_axis": "towards a neighbouring Ge", "isotope": "33S", "quadrupole_coupling_size_MHz": 19.8, "highest_NQR_line_MHz": 9.88}}}, "ground_state": {"method": "r²SCAN", "program": "dft", "energy_above_hull_meV_per_atom": 32, "magnetic_order": "none"}, "notes_on_the_results": {"notes": ["Among the atoms of S, Vzz lies along 4 different directions.", "By Löwdin's projections, S's p orbital along the axis of Vzz holds 1.34 electrons, and the two across it 1.70 each on average. These counts move charge from anions to cations, so they compare only between sites with like neighbours, and to about 0.03 electron. In our tests such counts followed large changes of a gradient, but not always those of about 10%.", "At Ag1, Ag2 and Ge, a coarser mesh of k-points may change the gradient by up to a quarter, or by 0.04 × 10²¹ V/m² where it is small."]}, "run_times": {"this_property": ["r²SCAN single point with electric field gradients (8 atoms, 2,304 k-points): 21 s on 16 vCPUs (AMD EPYC).", "r²SCAN single point with electric field gradients (8 atoms, 1,024 k-points): 36 s on 4 vCPUs (AMD EPYC).", "r²SCAN single point (8 atoms, 600 k-points): 31 s on 4 vCPUs (AMD EPYC).", "Together these used 10 vCPU-minutes."]}}